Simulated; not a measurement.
{"formula": "BaTeO3", "space_group": "P2_1/m", "property": "point defect", "of": {"defect": "Sb on Te's site"}, "method": {"name": "r²SCAN supercell at one k-point, searched from several starting structures in PBEsol, corrected for its size, and set against HSE06's band edges", "program": "VASP 6.6.1, with our DFT code for the band edges and the permittivity, and pydefect 0.10.1 for the correction", "known_error": "Twenty donors' levels were 0.15 eV from measured ones on average, but the seven deeper than 0.1 eV were 0.4 off and the worst 1.4, and localised holes were up to 0.8 eV too deep; formation energies were 0.5 eV off for Schottky and Frenkel pairs, nearly all in halides, and a like calculation of neutral oxygen vacancies was 0.8 eV off."}, "notes": ["Charges from +3 to −1 were calculated, in a supercell of 60 atoms whose images lie 11.2 Å apart. There, at one mean-value k-point, away from Γ, VASP relaxed 17 defect structures with PBEsol, and then, with r²SCAN, the best at each charge that the defect held. A relaxation stops, often at its first step in the second functional, once it is predicted to gain under 4 meV more in the first or 8 meV in the second, and that gain is counted. One that runs out of steps may have up to 50 meV left. The size correction (after Kumagai and Oba) uses a static permittivity of 8.9 to 19.6 by axis.", "The remaining notes are on the crystal's structure and ground state.", "The gap in r²SCAN is typically 20 to 30% too narrow, by our tests."], "caution": "Some of these results are doubtful; see the notes after them.", "structure": {"cell": {"a": 4.638, "b": 5.937, "c": 7.102, "beta": 106.33}, "sites": [["Ba", "2e", 0.1608, 0.25, 0.3107], ["Te", "2e", 0.4292, 0.25, 0.8505], ["O", "2e", 0.8453, 0.25, 0.8872], ["O", "4f", 0.3223, 0.0123, 0.672]], "relaxed_in": "r²SCAN", "starting_structure": "a measured one from the Crystallography Open Database"}, "values": {"host_band_gap_eV": 3.9, "stable_charges": [3, 1, 0, -1], "further_charges_may_be_stable": true, "transition_levels": [{"charges": "+3/+1", "above_valence_band_eV": null, "below_conduction_band_eV": null}, {"charges": "+1/0", "above_valence_band_eV": null, "below_conduction_band_eV": null}, {"charges": "0/-1", "above_valence_band_eV": 1.68, "below_conduction_band_eV": 2.22, "kind": "hole localised at the defect"}], "formation_energy_with_fermi_level_at_valence_band_top_eV": {"+3": null, "+1": -0.23, "0": 1.39, "-1": 3.06}, "formation_energy_with_fermi_level_in_mid_gap_eV": 1.12, "growth_for_these_energies": {"favours_the_defect": "most", "chemical_potentials_from_elements_at_0_K_eV": {"Sb": -1.04, "Te": -0.12}, "in_equilibrium_with": ["solid Ba₃TeO₆ (structure by analogy)", "solid BaTe from the Materials Project", "solid BaSb₂O₆ from the Materials Project"]}, "unpaired_electrons": {"+3": 0, "+1": 0, "0": 1, "-1": 0}}, "ground_state": {"method": "r²SCAN", "program": "our DFT code", "energy_above_hull_meV_per_atom": 0, "magnetic_order": "none"}, "notes_on_the_results": {"notes": ["Aligned by the mean electrostatic potential, HSE06's valence-band top lies 0.53 eV below r²SCAN's, and its conduction-band bottom 0.23 eV above r²SCAN's, whose gap is 3.13 eV with the supercell's settings. These values leave out spin–orbit coupling, which hardly changes the ground state's gap. Unless it is said below, a deep level stays put while those edges move, so its depth changes by that edge's shift.", "The level (+3/+1) is where those two charges cross, but the charge +2 may be stable between them, since its electron might trap itself in so polar a crystal, and no distortion that would trap it was calculated. The charge of +1 may not be stable at all, since the state at a charge of +2 may lie lower. The level (+1/0) isn't settled, since if the localised hole comes out too deep, it comes out too near the valence band. The crossing (+1/−1) doesn't depend on that, and lies 1.65 eV above the valence-band top. At the level (0/−1) the hole is localised on and around one Sb (one with 3 O neighbours). Its energy is taken from the orbital that it empties, in the distorted cell with that orbital filled, since r²SCAN would spread it out, and moves with the valence-band top from r²SCAN to HSE06. In our tests holes that spread this far over their neighbours came out 0.2 to 0.3 eV too deep in a cell of the usual size.", "At a charge of −1, it has 3 O at 1.94 to 1.97 Å, where Te had 3 O at 1.87 Å. At a charge of +1, it has 5 O at 1.88 to 2.16 Å, where Te had 3 O at 1.87 Å, and lies 0.6 Å off the site, and 2 O atoms have moved 1.1 to 1.4 Å off their sites. At a charge of +3, it has 5 O at 1.86 to 2.07 Å, where Te had 3 O at 1.87 Å, and lies 0.7 Å off the site, and 2 O atoms have moved 1.3 to 1.4 Å off their sites. At a charge of 0 the defect has the localised hole. 28% of its orbital is on one Sb, with 53% in all on three O nearby. The Sb's 3 bonds to O, of 1.94 to 1.97 Å, shorten by 0.04 Å.", "The following capture's numbers are only for information, and aren't settled, since the carrier is loosely trapped, and in GaN such a one's emission came out 0.8 eV too low. At a charge of 0 the defect can capture an electron from the conduction-band bottom, which frees 2.22 eV. The atoms then move, by 4.7 amu^½ Å in mass-weighted distance, and give 0.94 eV to phonons, so the emission peaks at 1.28 eV. Of that relaxation, 0.39 eV is the correction for the cell's size, mostly for the ions' polarisation beyond it. The motion and its forces are only those within the cell. By the forces that set off that motion, the phonons' mean energy is 49 meV, and so the Huang–Rhys factor is 19. That makes the band 0.50 eV wide at half its height in the cold, and 0.59 eV at 300 K. The two states' parabolas cross 0.44 eV up, which is the classical barrier to capture without light. Any error in HSE06's gap passes into these energies.", "Where this defect's charge is +3, an atom has left its site, or a carrier lies some way off, so the defect has no clear centre. The size correction's point charge is then put at whichever of several places, among the defect's parts, makes the correction largest. One point charge describes so extended a defect only roughly, so that energy and its levels are less sure.", "A state at a charge of +2 isn't counted, since this method can't put a further, loosely held hole on the same footing as the trapped first one.", "By this method a hole also traps itself in the perfect crystal, by 0.49 eV, so no more than the rest of its depth binds it to the defect.", "These numbers aren't settled, and are only for information. Counted from the valence-band top, the runs put the level (+1/0) at 1.62 eV.", "O₂ is taken as no richer than at 1000 K and 1 bar, and all else is at 0 K. With the Fermi level near enough to the valence-band top, or less than 0.83 eV below the conduction-band bottom, its energy may be below zero, and if so it would form until it had pushed the Fermi level back.", "The charge 0 is stable by only 0.03 eV, which is within this method's error, so it may not be stable at all. This Sb has no valence electron left to give once the defect's charge is +1, so at +3 the further holes are on the host's atoms, some of which may have formed a new bond. Only the nearest neighbours are listed, so longer bonds may be left out. HSE06 often makes so wide a gap too narrow, by a few tenths of an eV or, in the widest, by over 2 eV, so levels may lie further from one edge or both than is given, and one just inside the true gap may be missed. The edges' error also passes into the formation energies of charged states, and of those with a shallow or localised carrier.", "At one or more charges, the potentials at the distant atoms, on which the correction for the supercell's size is aligned, disagree among themselves. So that correction is unusually uncertain there, and the values that it's likeliest to spoil aren't given."]}, "run_times": {"this_property": ["Our DFT code, r²SCAN single point (10 atoms, 48 k-points): 10 s on 4 vCPUs (Intel Xeon 6975P-C).", "Our DFT code, HSE06 single point with band energies (10 atoms, 36 k-points, bands at 4 k-points): 57 s on 16 vCPUs (AMD EPYC).", "Our DFT code, r²SCAN single point with band energies (10 atoms, 108 k-points, bands at 4 k-points): 12 s on 4 vCPUs (AMD EPYC).", "Our DFT code, r²SCAN DFPT Γ-point phonons, permittivity and Born charges with their ground state (10 atoms, 48 k-points, further k-points of its own for the field's response): 4.5 min on 4 vCPUs (AMD EPYC 7R43).", "Our DFT code, r²SCAN DFPT Γ-point phonons with their ground state (10 atoms, 200 k-points): 18 s on 16 vCPUs (AMD EPYC 9R45).", "pydefect, finite-size charge corrections, 26 runs: 2 to 4 s each on 4 vCPUs, summing to 73 s.", "Its runs, timed or not, include those on the perfect crystal, and any on an element, but not those behind its hull of competing phases."]}}